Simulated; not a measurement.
{"material": "amorphous Sn₇₆Ga₂₄ oxide", "family": "amorphous oxide semiconductors", "design": {"base": "Sn", "second": "Ga", "second_percent": 24, "third": null, "third_percent": 0, "fourth": null, "fourth_percent": 0}, "nominal_atomic_percent": {"Ga": 8.33, "O": 65.28, "Sn": 26.39}, "method": "One cell of this glass, which learned potentials quenched from the melt and DFT then relaxed. One cell's values scatter about the glass's. Springs kept the hot anions from pairing. So fast a quench leaves more disorder than a real glass has, and the composition may really crystallise or unmix. VASP then calculated the cells in r²SCAN+rVV10 at one k-point, without spin. A learned potential proposes how the ions follow a strain or a field, and directions in which it slides are pinned. That can leave one cell's modulus a fifth too high. The moduli are Voigt's averages, an upper bound. Neighbours are counted within 1.32 times the cation's usual distance to its three nearest anions, and their means are over the cations. The mean bond length averages each kind of bond's median. The formation energy is from the elements' crystals and molecules, with no correction. The electrons' responses are plain r²SCAN's. The spectrum is of independent electrons on a finer mesh, with the empty bands raised by HSE06's shift. Tauc's line is fitted where α is 30,000 to 200,000 per cm, and no gap is given where it ends well below the cells' lowest transitions. The index is at 633 nm, from ε∞ in a finite field, with that spectrum's dispersion.", "check_against_measurements": {"summary": "Against measurements on dense films and bulk glasses of oxides and oxynitrides, this method's mean error, and its root-mean-square error in a change, were: density 1% low and 5% (45 cases); Young's modulus 18% low and 21% (29 cases); index 1% high and 3% (34 cases); dielectric constant κ 3% low and 37% (76 cases); Tauc gap 13% low and 23% (31 cases, and 1 with no value). Over amorphous materials of all sorts, they were 1% high and 2% for 50 bond lengths, and 1% high and 13% for 53 coordination numbers. No formation energy or thermal conductivity was compared.", "properties": {"density": {"bar": "met", "least_change_taken_as_resolved": "12%"}, "Young's modulus": {"bar": "missed, with an error in a change of 21% (23% among films), against a bar of 11% and 64% for predicting no change", "least_change_taken_as_resolved": "26%"}, "refractive index": {"bar": "missed, with an error in a change of 4.1% among films, against a bar of 3.5% and 19% for predicting no change", "least_change_taken_as_resolved": "7%"}, "dielectric constant κ": {"bar": "missed, with an error in a change of 37% (45% among films), against a bar of 15% and 90% for predicting no change", "least_change_taken_as_resolved": "57%"}, "mean bond length": {"bar": "missed, with an error in a change of 2.7% among films, against a bar of 2% and 22% for predicting no change", "least_change_taken_as_resolved": "4%"}, "mean coordination number": {"bar": "missed, with an error in a change of 13% (15% among films), against a bar of 10% and 69% for predicting no change", "least_change_taken_as_resolved": "17%"}}}, "atoms_in_the_cell": {"Ga": 8, "O": 64, "Sn": 26}, "density_g_per_cm3": 6.296, "youngs_modulus_gpa": 137.138, "mean_coordination": 5.5, "mean_bond_length_angstrom": 2.03, "formation_energy_ev_per_atom": -1.804, "static_dielectric_constant": 13.559, "bulk_modulus_gpa": 121.516, "shear_modulus_gpa": 52.267, "hse06_gap_between_levels_at_gamma_ev": 2.254, "failures": [], "structure_from_the_learned_potential": {"cubic_cell_side_angstrom": 10.732, "positions_angstrom": {"Ga": [[5.966, 2.823, 6.294], [9.842, 4.795, 8.164], [1.743, 6.377, 8.799], [5.097, 7.201, 2.334], [3.002, 1.222, 5.301], [3.695, 8.25, 10.61], [9.306, 6.103, 5.723], [2.557, 5.793, 2.076]], "O": [[6.457, 0.592, 8.941], [3.494, 8.116, 6.546], [9.379, 4.155, 0.719], [9.215, 6.253, 2.443], [8.373, 3.874, 8.856], [3.961, 10.554, 4.49], [6.871, 4.061, 1.978], [9.714, 4.367, 6.257], [6.355, 9.575, 6.01], [3.028, 0.674, 1.676], [1.825, 0.333, 6.517], [10.064, 8.308, 1.189], [8.694, 1.369, 2.325], [3.907, 4.454, 6.176], [6.952, 0.975, 4.629], [2.756, 5.902, 4.002], [0.928, 8.644, 6.527], [8.174, 6.353, 10.294], [4.589, 1.544, 6.423], [1.505, 10.678, 9.283], [0.899, 6.314, 1.676], [7.838, 6.527, 4.836], [9.777, 1.092, 5.322], [3.489, 2.483, 4.002], [7.394, 2.185, 0.004], [1.301, 2.64, 0.502], [10.401, 8.478, 9.367], [9.219, 9.25, 5.981], [4.253, 10.013, 8.21], [5.936, 0.933, 2.289], [10.128, 9.438, 3.551], [8.94, 0.043, 7.97], [5.713, 4.999, 10.296], [1.439, 2.956, 5.554], [7.706, 9.864, 0.365], [0.212, 5.713, 9.574], [2.314, 8.068, 9.265], [6.729, 7.056, 1.595], [7.454, 9.289, 3.238], [9.348, 6.62, 7.485], [3.316, 4.148, 2.156], [1.557, 0.446, 3.957], [0.421, 2.842, 2.908], [3.071, 5.068, 8.814], [4.412, 1.51, 10.387], [5.567, 3.38, 8.035], [7.251, 8.505, 8.564], [0.116, 6.585, 4.772], [5.011, 7.429, 9.369], [5.425, 5.868, 3.551], [8.621, 3.642, 3.882], [5.794, 6.432, 7.046], [6.014, 3.506, 4.58], [5.209, 9.282, 0.324], [2.259, 8.978, 1.023], [2.788, 2.307, 8.257], [0.543, 3.502, 8.212], [10.549, 0.169, 1.177], [3.761, 6.797, 1.126], [1.476, 5.909, 6.99], [7.585, 2.041, 6.883], [9.948, 1.743, 9.888], [1.757, 8.379, 3.818], [4.571, 8.778, 3.008]], "Sn": [[5.832, 10.122, 3.961], [8.161, 1.755, 8.855], [1.166, 1.953, 9.351], [8.02, 0.188, 6.136], [5.454, 8.376, 7.421], [10.089, 2.291, 1.175], [4.176, 4.393, 4.189], [0.631, 9.515, 10.726], [5.052, 5.319, 8.486], [7.444, 4.253, 10.69], [4.634, 1.415, 8.446], [9.154, 8.616, 7.905], [6.0, 0.502, 0.298], [2.226, 3.954, 7.119], [2.384, 9.519, 7.698], [2.028, 7.141, 5.471], [9.929, 6.179, 0.514], [2.811, 9.88, 2.891], [10.295, 3.005, 4.835], [6.81, 7.978, 10.514], [7.132, 2.384, 3.166], [10.671, 7.57, 3.06], [7.473, 5.576, 3.198], [8.836, 10.043, 2.057], [2.354, 2.368, 2.315], [0.311, 10.213, 5.236]]}}, "structure_relaxed_by_dft": {"cubic_cell_side_angstrom": 10.718, "positions_angstrom": {"Ga": [[5.959, 2.83, 6.284], [9.823, 4.787, 8.15], [1.733, 6.367, 8.792], [5.099, 7.203, 2.334], [2.969, 1.247, 5.301], [3.686, 8.25, 10.599], [9.296, 6.097, 5.71], [2.567, 5.782, 2.062]], "O": [[6.451, 0.584, 8.924], [3.487, 8.1, 6.537], [9.364, 4.141, 0.729], [9.202, 6.24, 2.449], [8.356, 3.861, 8.847], [3.937, 10.541, 4.511], [6.856, 4.053, 1.971], [9.719, 4.356, 6.234], [6.338, 9.573, 6.009], [3.047, 0.667, 1.671], [1.793, 0.333, 6.518], [10.044, 8.29, 1.177], [8.685, 1.367, 2.33], [3.912, 4.447, 6.164], [6.941, 0.987, 4.63], [2.746, 5.876, 3.995], [0.917, 8.625, 6.517], [8.158, 6.337, 10.279], [4.576, 1.551, 6.411], [1.496, 10.662, 9.27], [0.901, 6.291, 1.662], [7.804, 6.512, 4.845], [9.762, 1.094, 5.313], [3.493, 2.483, 3.978], [7.384, 2.173, 0.014], [1.307, 2.632, 0.487], [10.385, 8.464, 9.352], [9.196, 9.237, 5.964], [4.242, 10.004, 8.201], [5.923, 0.935, 2.296], [10.11, 9.407, 3.55], [8.943, 0.043, 7.965], [5.696, 4.995, 10.296], [1.46, 2.929, 5.552], [7.707, 9.853, 0.371], [0.202, 5.699, 9.565], [2.303, 8.063, 9.25], [6.738, 7.06, 1.597], [7.432, 9.293, 3.248], [9.33, 6.608, 7.477], [3.338, 4.139, 2.121], [1.535, 0.438, 3.943], [0.439, 2.843, 2.902], [3.07, 5.062, 8.807], [4.409, 1.525, 10.377], [5.564, 3.377, 8.038], [7.243, 8.497, 8.552], [0.121, 6.571, 4.757], [5.001, 7.424, 9.358], [5.418, 5.864, 3.55], [8.616, 3.638, 3.868], [5.793, 6.426, 7.035], [6.013, 3.507, 4.563], [5.203, 9.283, 0.321], [2.249, 8.967, 1.027], [2.786, 2.298, 8.249], [0.538, 3.492, 8.195], [10.544, 0.169, 1.187], [3.766, 6.793, 1.115], [1.474, 5.896, 6.976], [7.583, 2.047, 6.879], [9.932, 1.726, 9.877], [1.766, 8.349, 3.797], [4.568, 8.782, 3.003]], "Sn": [[5.809, 10.128, 3.969], [8.148, 1.749, 8.848], [1.156, 1.947, 9.327], [8.008, 0.196, 6.132], [5.442, 8.368, 7.412], [10.081, 2.283, 1.176], [4.176, 4.386, 4.177], [0.627, 9.501, 10.714], [5.05, 5.317, 8.481], [7.427, 4.242, 10.675], [4.631, 1.415, 8.433], [9.143, 8.604, 7.888], [5.986, 0.505, 0.306], [2.234, 3.947, 7.116], [2.373, 9.509, 7.687], [2.026, 7.127, 5.461], [9.907, 6.155, 0.517], [2.803, 9.868, 2.895], [10.296, 2.999, 4.819], [6.81, 7.974, 10.501], [7.126, 2.384, 3.158], [10.67, 7.55, 3.041], [7.464, 5.556, 3.204], [8.826, 10.028, 2.067], [2.371, 2.37, 2.281], [0.299, 10.197, 5.228]]}}, "run_times": ["melt and quench on the learned potential PET-MAD-S 1.6 (with VASP's single points, to correct its pressure), 6 runs (98 atoms): 1,861 to 5,890 s each on 16 vCPUs (AMD EPYC).", "r²SCAN+rVV10 relaxation in VASP, 6 runs (98 atoms): 491 to 3,114 s each on 16 vCPUs (AMD EPYC, Intel Xeon).", "r²SCAN response to a field in VASP, 4 runs (98 atoms): 1,209 to 3,885 s each on 16 vCPUs (AMD EPYC, Intel Xeon).", "r²SCAN+rVV10 force constants in VASP, 4 runs (98 atoms): 1,051 to 1,939 s each on 16 vCPUs (AMD EPYC).", "r²SCAN+rVV10 elastic constants in VASP, 6 runs (98 atoms): 1,574 to 3,312 s each on 16 vCPUs (AMD EPYC, Intel Xeon).", "HSE06 levels in VASP, 4 runs (98 atoms): 263 to 392 s each on 16 vCPUs (AMD EPYC, Intel Xeon).", "r²SCAN optical spectrum in VASP, 4 runs (98 atoms): 1,097 to 1,161 s each on 16 vCPUs (AMD EPYC, Intel Xeon)."]}